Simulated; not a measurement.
{"material": "amorphous InGaZnO₄", "defect": "Tl in place of Ga", "method": "These results are calculated by density functional theory, in the hybrid HSE06 unless a key names another functional. The film is modelled by 6 periodic cells, with no surface, which were chosen from 8 for a low energy and a wide gap. First the learned potential PET-MAD-S 1.6 quenched them from the melt at about 60 K/ps, with springs to keep hot anions from pairing. r²SCAN then aged each by keeping whichever of over 100 local disturbances lowered it, and r²SCAN+rVV10 relaxed it to zero stress. Plain r²SCAN then relaxed its atoms once more. Each site is a random Ga atom of a cell. The film only relaxes about the defect, and isn't melted or annealed with it, so an impurity that was there during growth may be bonded otherwise. Our plane-wave PAW DFT code relaxed each charge at fixed volume and spin, first in r²SCAN (500 eV) from distorted starts and from the neighbouring charges' structures, and then in HSE06 (450 eV) from the best of those, at the k-point (¼, ¼, ¼), with Γ too for the band edges. Spin–orbit coupling and zero-point motion are left out. Charged cells have Kumagai and Oba's correction, and vertical levels that of Gake et al., both in our own code, with the film's dielectric constants from perturbation theory in r²SCAN, at Γ in one to three of its cells.", "known_error": "In our tests, mostly on vacancies, H and main-group guests in oxides and nitrides, a site's thermodynamic level in HSE06 moved by 0.05 eV in VASP at the same structures (root mean square), by 0.2 in a cell four times as large, and by 0.2 with 60% more starts, which moved a mean of six sites by 0.1. Most hardly moved, and a few by 1 eV or more. Those starts moved HSE06's vertical levels by 0.4 eV, and formation energies in both HSE06 and r²SCAN by 0.2, apart from two sites in Si₃N₄. Where we compared them, HSE06's gaps of such cells lay from about 1.5 eV under measured ones (SiO₂ and AlN) to about 1 over (Nb₂O₅), so whether a level near an edge is in a real film's gap isn't settled.", "check_against_measurements": "In HSE06, eleven vertical levels in amorphous oxides were 0.9 eV from measured absorption, photoemission and detrapping energies (root mean square), which misses our bar of 0.6, though an absorption also has the attraction that these leave out. The error in a change was 1.2 eV, against 2.1 for predicting none. HSE06's thermodynamic levels in two silicate glasses failed against redox potentials in melts: under 80% of pairs were in order, and changes were worse than predicting none. A melt compensates each charge and these cells don't, and the errors follow the defect's charge, by about 1 eV for each unit.", "definitions": "A level is the Fermi level at which two relaxed charges are equal in energy, whatever barrier lies between them. A vertical level keeps the atoms of its first charge, and has no attraction between electron and hole. Each method's edges are its own highest filled and lowest empty levels of the same cell with nothing added. They can be tail states, and they and the film's own traps can lie on the miscoordinated atoms that a fast quench leaves. U is the level at which a charge gains an electron less that at which it loses one. It is given only at sites where every carrier is on or beside the defect, and the spin on the Tl changes in both steps with no bond between anions made or broken, so its mean needn't be the difference of the mean levels. A carrier counts as spread if under about half of it lies in a sphere of 15 atoms' volume. So small a cell can't hold a shallow, hydrogen-like state. A state with no unpaired electron is spin-restricted. Each method has its own state of each charge, which is the lowest that it found, except that one with a spread carrier has to be 0.7 eV lower to count, and one with a carrier trapped elsewhere 0.5 eV. Charges that weren't tried can be lower, as the film itself can trap further carriers. A bond is any contact within 0.45 Å of the covalent radii's sum that no third atom bridges at over 80°. Formation energies have the Fermi level at the method's own valence edge, and exchange atoms with hcp Tl and α-Ga. They leave out what the glass itself gained, where undoing the defect shows a gain. If the Tl held all the change, its formal valence would be the charge plus 3. An atom's spin or share is that in its Voronoi cell.", "charges_tried": ["+1", "0", "−1", "−2"], "site": "2 of 6", "place_angstrom": [4.01, 0.73, 1.12], "bonds_of_the_Ga_that_was_there_in_r2scan": "O at 1.81, O at 1.84, O at 1.84, O at 1.85 Å", "the_host_cells_atoms_by_number_of_bonds_in_r2scan": {"Ga": {"4": 6, "5": 8, "6": 1}, "In": {"5": 10, "6": 5}, "O": {"3": 24, "4": 36}, "Zn": {"4": 9, "5": 6}}, "structure_before_relaxing_made_from_the_r2scan_host": {"lattice_angstrom": [[10.762, 0.066, 0.097], [0.063, 10.805, 0.177], [0.095, 0.18, 10.939]], "positions_angstrom": {"Ga1": [2.59, 1.94, 9.95], "Ga2": [9.46, 5.18, 1.3], "Ga3": [8.39, 5.13, 3.94], "Ga4": [1.26, 4.55, 8.1], "Ga5": [6.29, 9.72, 11.12], "Ga6": [6.74, 2.55, 2.58], "Ga7": [10.68, 6.8, 5.81], "Ga8": [8.2, 8.57, 4.91], "Ga9": [0.87, 7.82, 10.65], "Ga10": [3.27, 10.95, 4.59], "Ga11": [10.82, 9.31, 8.26], "Ga12": [5.03, 8.96, 6.16], "Ga13": [10.84, 10.17, 5.41], "Ga14": [7.65, 3.0, 7.92], "In15": [9.28, 6.02, 9.02], "In16": [0.11, 2.49, 3.29], "In17": [4.53, 4.32, 8.61], "In18": [1.58, 4.73, 0.12], "In19": [3.79, 6.86, 1.08], "In20": [5.02, 1.25, 7.4], "In21": [2.47, 7.81, 7.76], "In22": [6.45, 4.66, 0.59], "In23": [7.12, 6.26, 6.6], "In24": [5.58, 7.35, 9.18], "In25": [9.94, 1.98, 0.24], "In26": [10.5, 1.49, 8.12], "In27": [7.66, 9.73, 8.04], "In28": [9.11, 10.71, 2.88], "In29": [1.54, -0.77, 1.87], "O30": [0.79, 1.58, 9.8], "O31": [6.65, 2.2, 6.33], "O32": [8.01, 4.81, 7.81], "O33": [10.56, 5.55, 7.14], "O34": [3.7, 5.92, 4.23], "O35": [1.93, 3.27, 3.97], "O36": [2.5, 5.78, 7.56], "O37": [8.74, 2.41, 9.47], "O38": [5.19, 3.3, 3.35], "O39": [0.21, 6.23, 1.0], "O40": [3.24, 0.99, 2.78], "O41": [0.17, 4.73, 9.59], "O42": [0.91, 6.65, 4.17], "O43": [9.47, 10.35, 9.03], "O44": [1.7, 10.01, 4.28], "O45": [2.45, 6.85, 10.43], "O46": [6.78, 5.02, 4.88], "O47": [5.78, 6.3, 1.88], "O48": [5.98, 2.78, 8.81], "O49": [10.55, 3.63, 1.44], "O50": [3.52, 1.16, 5.84], "O51": [9.92, 0.97, 4.46], "O52": [4.34, 8.73, 8.19], "O53": [4.11, 3.74, 6.53], "O54": [4.89, 8.53, 10.82], "O55": [5.25, 6.01, 7.52], "O56": [10.02, 9.07, 4.0], "O57": [6.51, 7.97, 5.59], "O58": [0.98, 3.03, 7.03], "O59": [4.65, 9.75, 4.46], "O60": [8.87, 6.41, 2.65], "O61": [7.66, 8.47, 0.38], "O62": [3.41, 2.37, 0.53], "O63": [7.3, 1.08, 3.52], "O64": [8.87, 6.82, 5.34], "O65": [8.54, 0.46, 0.73], "O66": [9.07, 2.29, 6.86], "O67": [7.85, 4.05, 2.41], "O68": [2.81, 10.54, 0.41], "O69": [7.53, 7.61, 8.38], "O70": [5.66, 10.69, 1.51], "O71": [9.84, 4.11, 4.41], "O72": [6.04, 10.35, 6.89], "O73": [6.3, 2.59, 0.79], "O74": [10.92, 0.94, 1.97], "O75": [0.5, 8.24, 6.59], "O76": [1.64, 9.1, 9.21], "O77": [10.29, 7.79, 9.43], "O78": [2.63, 3.78, 9.35], "O79": [3.59, 0.92, 8.82], "O80": [8.37, 5.52, 10.86], "O81": [0.57, 10.71, 7.01], "O82": [2.87, 4.91, 1.76], "O83": [3.44, 7.96, 5.93], "O84": [5.09, 5.59, 10.27], "O85": [6.61, 10.75, 9.64], "O86": [8.71, 9.92, 6.14], "O87": [10.83, 8.96, 1.07], "O88": [7.55, 9.1, 3.23], "O89": [2.63, 8.15, 2.28], "Zn90": [9.31, 9.74, 10.92], "Zn91": [3.38, 3.04, 2.48], "Zn92": [2.5, 2.79, 5.85], "Zn93": [7.36, 7.53, 2.01], "Zn94": [2.01, 5.19, 3.55], "Zn95": [7.1, 1.61, 10.35], "Zn96": [2.75, 7.88, 4.16], "Zn97": [6.07, 10.35, 3.41], "Zn98": [5.56, 3.35, 5.28], "Zn99": [5.35, 5.39, 3.52], "Zn100": [10.04, 3.86, 6.28], "Zn101": [10.63, 7.55, 2.73], "Zn102": [8.13, 1.13, 5.47], "Zn103": [3.49, 9.87, 9.66], "Zn104": [3.84, 5.79, 6.11], "Tl105": [4.01, 0.73, 1.12]}}, "gap_in_hse06_ev": 2.61, "gap_in_r2scan_ev": 1.39, "levels": [{"charges": "+1/0", "above_valence_edge_in_hse06_ev": 0.41, "below_conduction_edge_in_hse06_ev": 2.21, "above_valence_edge_in_r2scan_ev": 0.03, "notes_on_hse06": ["Here the spin changes on the atoms beside the Tl, and hardly on the Tl itself."]}, {"charges": "0/−1", "above_valence_edge_in_hse06_ev": 2.84, "below_conduction_edge_in_hse06_ev": -0.23, "above_valence_edge_in_r2scan_ev": 1.83, "notes_on_hse06": ["Here it lies above the conduction edge, so charge −1 is at best metastable."]}, {"charges": "−1/−2", "above_valence_edge_in_hse06_ev": 2.48, "below_conduction_edge_in_hse06_ev": 0.13, "above_valence_edge_in_r2scan_ev": 1.58, "notes_on_hse06": ["Here neither charge is the lowest anywhere in the gap."]}, {"charges": "0/−2", "above_valence_edge_in_hse06_ev": 2.66, "below_conduction_edge_in_hse06_ev": -0.05, "above_valence_edge_in_r2scan_ev": 1.71, "notes_on_hse06": ["Here it lies above the conduction edge, so charge −2 is at best metastable."]}], "vertical_levels": [{"from_charge": "+1", "to_charge": "0", "above_valence_edge_in_hse06_ev": 1.74, "below_conduction_edge_in_hse06_ev": 0.87}, {"from_charge": "−1", "to_charge": "0", "above_valence_edge_in_hse06_ev": 1.62, "below_conduction_edge_in_hse06_ev": 0.99}, {"from_charge": "−1", "to_charge": "−2", "above_valence_edge_in_hse06_ev": 3.34, "below_conduction_edge_in_hse06_ev": -0.73, "notes_on_hse06": ["Here it lies within the conduction band."]}, {"from_charge": "−2", "to_charge": "−1", "above_valence_edge_in_hse06_ev": 1.34, "below_conduction_edge_in_hse06_ev": 1.27}], "u_by_charge_in_hse06_ev": {"−1": -0.35}, "states_in_hse06": [{"charge": "+1", "unpaired_electrons": 1, "carriers": "on or beside the defect", "lowest_of_the_charges_tried_at_fermi_levels": "below 0.41 eV", "formation_energy_in_r2scan_ev": 3.91, "correction_included_in_hse06_ev": 0.28, "bonds_of_the_added_Tl": "O at 2.03, O at 2.07, O at 2.28, O at 2.32, O at 2.38 Å", "atoms_with_most_spin": [{"atom": "O68", "spin": 0.82, "from_the_added_atom_angstrom": 2.3, "bonds": "Zn at 1.98, In at 2.12, Tl at 2.32 Å"}, {"atom": "O89", "spin": 0.12, "from_the_added_atom_angstrom": 4.2, "bonds": "Zn at 1.91, In at 2.10, In at 2.18 Å"}], "other_minima": [{"uncorrected_energy_over_this_in_hse06_ev": -0.07, "unpaired_electrons": 1, "carriers": "some trapped elsewhere in the film"}, {"uncorrected_energy_over_this_in_hse06_ev": 0.24, "unpaired_electrons": 1}], "unpaired_electrons_tried_in_either_method": [1], "starts": {"HSE06": 3, "r²SCAN": 16}, "largest_force_ev_per_angstrom": 0.045, "relaxed_positions_of_atoms_that_moved_over_0.15_angstrom": {"Ga1": [2.44, 2.12, 9.69], "Ga5": [6.39, 9.6, 11.09], "In29": [1.56, -0.68, 2.01], "O36": [2.38, 5.87, 7.38], "O62": [2.76, 2.44, 0.51], "O68": [2.88, 10.15, 0.49], "O70": [5.79, 10.55, 1.5], "O78": [2.71, 3.87, 9.17], "O79": [3.71, 0.95, 9.1], "O84": [5.2, 5.5, 10.2], "O89": [2.74, 8.26, 2.28], "Zn91": [3.24, 3.01, 2.62], "Zn95": [7.26, 1.52, 10.38], "Tl105": [4.29, 1.07, 0.81]}}, {"charge": "0", "unpaired_electrons": 0, "lowest_of_the_charges_tried_at_fermi_levels": "above 0.41 eV", "formation_energy_in_r2scan_ev": 3.93, "bonds_of_the_added_Tl": "O at 2.06, O at 2.15, O at 2.21, O at 2.21, O at 2.32 Å", "unpaired_electrons_tried_in_either_method": [0], "starts": {"HSE06": 2, "r²SCAN": 8}, "largest_force_ev_per_angstrom": 0.032, "relaxed_positions_of_atoms_that_moved_over_0.15_angstrom": {"Ga1": [2.46, 1.92, 9.87], "Ga2": [9.6, 5.23, 1.2], "Ga3": [8.32, 5.03, 3.83], "Ga5": [6.4, 9.58, 11.12], "In18": [1.79, 4.65, 0.09], "In29": [1.65, -0.64, 1.83], "O61": [7.78, 8.39, 0.4], "O62": [2.77, 2.63, 0.58], "O67": [7.69, 3.97, 2.35], "O68": [2.75, 10.68, 0.27], "O70": [5.83, 10.5, 1.55], "O71": [9.71, 4.04, 4.42], "O73": [6.13, 2.49, 0.77], "O78": [2.66, 3.73, 9.18], "O84": [5.18, 5.48, 10.2], "Zn91": [3.22, 3.04, 2.57], "Zn95": [7.23, 1.51, 10.36], "Tl105": [4.3, 1.06, 0.86]}}, {"charge": "−1", "unpaired_electrons": 1, "carriers": "on or beside the defect", "formation_energy_in_r2scan_ev": 5.76, "correction_included_in_hse06_ev": -0.01, "bonds_of_the_added_Tl": "O at 2.13, O at 2.24, O at 2.33, O at 2.44, Ga at 2.75 Å", "atoms_with_most_spin": [{"atom": "Tl105", "spin": 0.33}, {"atom": "O68", "spin": 0.12, "from_the_added_atom_angstrom": 2.2, "bonds": "Zn at 1.97, In at 2.07, Ga at 2.12, Tl at 2.24 Å"}, {"atom": "O73", "spin": 0.12, "from_the_added_atom_angstrom": 2.4, "bonds": "Ga at 1.87, Zn at 2.01, In at 2.13, Tl at 2.44 Å"}], "unpaired_electrons_tried_in_either_method": [1], "starts": {"HSE06": 1, "r²SCAN": 12}, "largest_force_ev_per_angstrom": 0.029, "relaxed_positions_of_atoms_that_moved_over_0.15_angstrom": {"Ga1": [2.43, 1.91, 9.95], "Ga5": [6.39, 9.58, 11.15], "In18": [1.77, 4.66, 0.12], "In29": [1.7, -0.6, 1.81], "O30": [0.67, 1.51, 9.68], "O39": [0.34, 6.17, 1.03], "O49": [10.27, 3.57, 1.54], "O61": [7.78, 8.38, 0.4], "O62": [2.25, 2.67, 0.68], "O67": [7.64, 4.12, 2.46], "O68": [2.73, 10.71, 0.22], "O70": [5.81, 10.44, 1.59], "O78": [2.7, 3.72, 9.22], "O82": [3.03, 5.04, 1.8], "Zn91": [3.18, 2.97, 2.48], "Zn95": [7.27, 1.5, 10.36], "Tl105": [4.4, 1.14, 0.72]}}, {"charge": "−2", "unpaired_electrons": 0, "carriers": "on or beside the defect", "formation_energy_in_r2scan_ev": 7.34, "correction_included_in_hse06_ev": 0.26, "bonds_of_the_added_Tl": "O at 2.22, O at 2.48, O at 2.52, Ga at 2.66, Zn at 2.77 Å", "unpaired_electrons_tried_in_either_method": [0, 2], "starts": {"HSE06": 1, "r²SCAN": 19}, "largest_force_ev_per_angstrom": 0.027, "relaxed_positions_of_atoms_that_moved_over_0.15_angstrom": {"Ga1": [2.39, 1.83, 9.99], "In18": [1.72, 4.64, 0.1], "In25": [10.24, 1.95, 0.31], "In26": [10.34, 1.43, 8.02], "In29": [1.8, -0.59, 1.78], "O30": [0.67, 1.37, 9.61], "O39": [0.31, 6.08, 1.04], "O40": [3.15, 0.94, 2.66], "O49": [10.03, 3.49, 1.66], "O62": [1.76, 2.63, 0.66], "O65": [8.77, 0.4, 0.67], "O67": [7.58, 4.3, 2.54], "O68": [2.73, 10.73, 0.2], "O70": [5.84, 10.69, 1.47], "O72": [5.91, 10.32, 6.99], "O73": [6.75, 2.65, 0.76], "O79": [3.49, 1.01, 8.71], "O82": [3.02, 4.92, 1.77], "Zn91": [3.06, 2.87, 2.37], "Zn95": [7.47, 1.43, 10.43], "Tl105": [4.55, 1.54, 0.46]}}]}